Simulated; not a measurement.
{"formula": "In2IrO6", "space_group": "P4_2/mnm", "property": "a calculation that gave no result", "of": {"calculation": "magnetocrystalline anisotropy", "settings": {"functional": "r2SCAN", "self-consistent": false}}, "method": {"name": "magnetocrystalline anisotropy, for the crystal as relaxed in r²SCAN", "program": "dft"}, "notes": ["The remaining notes are on the crystal's structure and ground state.", "The ground state's band edges weren't searched for again with spin–orbit coupling, so its gap with that may be too wide. The ground state's two gaps alone don't show whether spin–orbit coupling has inverted the bands.", "The magnetic orders were compared without spin–orbit coupling, which is strong on Ir, and can change which is lowest.", "r²SCAN can choose the wrong magnetic order, or give one to a crystal that really has none."], "caution": "The crystal's structure or ground state is in some doubt; see the notes after the results.", "structure": {"cell": {"a": 4.741, "c": 9.828}, "sites": [["In", "4e", 0, 0, 0.3317], ["Ir", "2a", 0, 0, 0], ["O", "4f", 0.2787, 0.2787, 0], ["O", "8j", 0.3131, 0.3131, 0.3476]], "relaxed_in": "r²SCAN", "starting_structure": "a calculated one from the Alexandria database"}, "ground_state": {"method": "r²SCAN", "program": "dft", "energy_above_hull_meV_per_atom": 62, "magnetic_order": "antiferromagnetic"}, "notes_on_the_results": {"notes": ["The anisotropy is not settled, since the spins' response to spin–orbit coupling could not be solved in second variation. Self-consistent runs, which don't need that response, weren't made.", "The remaining notes are on the crystal's structure and ground state.", "Without a U, the gap in r²SCAN of a compound with moments on an open d shell can be several times too narrow."]}, "run_times": {"this_calculation": ["r²SCAN single point with force-theorem magnetic anisotropy, stopped by an error (36 atoms, 32 k-points, spin-polarised): 95 s on 16 vCPUs (Intel Xeon).", "r²SCAN single point (36 atoms, 32 k-points, spin-polarised): 25 s on 16 vCPUs (AMD EPYC).", "pymatgen, Ewald sums of magnetic dipoles: 1 s on 4 vCPUs (AMD EPYC).", "Together these used 32 vCPU-minutes."]}}